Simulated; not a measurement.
{"fragment": "H2", "formula": "H2", "covered_by": "C6H6*, 4 in the cell, or 2.3 a nm²", "abbreviations": {"C6H6": "benzene, C6H6"}, "face": "Mo(110)", "about": "Part of a network of reactions for the thermal atomic layer deposition of Mo on itself. The slab was cut from the crystal at rev-vdW-DF2's lattice (a = 3.149 Å), and is 6.7 Å thick, with its lowest 50% of atoms held. In rev-vdW-DF2's tests of this slab with Cl, CO and an adatom, a finer k-mesh than the energies' moved an energy of adsorption by up to 0.03 eV (1.5%), a wider cell (where the site was the same) by 0.02 eV (0.8%), and more held layers by 0.02 eV (0.9%), where the percentages are of those energies' mean size. ", "method": "Plane-wave PAW DFT in our DFT code. rev-vdW-DF2 made the structures and vibrations, from starts that learned potentials proposed, and r²SCAN+rVV10, optB88-vdW and RPBE are single points on those structures. optB88-vdW is close kin to rev-vdW-DF2, so their agreement shows little. RPBE has no dispersion, so it binds large fragments too weakly, to the slab and to each other. A star marks what is adsorbed. Energies are electronic, with no zero-point energy unless they say so. PET-MAD ran with D3 dispersion. The slab is Mo100, with its lowest 50 atoms held, in a cell of 1.75 nm² by 22.5 Å, with a dipole correction. Its k-mesh is 2×2 shifted for structures and 3×3 for energies, which are extrapolated from a Gaussian smearing of 0.2 eV. Each energy had a search for lower electronic states. rev-vdW-DF2's also tested for a magnet, and the other methods have spin only where it found one. In a bond or a structure the slab's atoms are marked (s) and the layer's (l), and z is from the slab's highest atom under the layer alone. Atoms count as bonded within 1.22 times the sum of their covalent radii plus 0.1 Å, and hollows of different stacking aren't told apart. Wavenumbers are with the slab held still, so by the reduced mass the stretch of a bond to one of its atoms is too low, by up to about half where that atom is much the lighter. The layer is held still too, so the stretch of a heavy atom's bond to one of its light atoms can be several times too low. The layer's copies are spectators, and whatever the equation names is added to them. Every structure has that same count, which stay whole on the slab but are arranged anew, and its energy is taken against the layer alone, as its own search arranged it, which needn't be the lowest way. What is added can squeeze the spectators into the rest of a small cell, which can cost more than on a wide face at this coverage. Only a metal atom that is added, bare or in a complex, may bond to spectators, and not if one of its ligands is their like. Any other bond to one counts as another species, and so as another step. Whether such a layer would form, or last at a process's temperature, isn't tested here.", "the_layer_alone_in_rev-vdW-DF2": {"copies_by_their_bonds": {"C to 1 Mo (×3); C to 2 Mo (×2); C to 3 Mo": 2, "C to 1 Mo (×4); C to 2 Mo (×2)": 2}}, "known_errors": ["Against 9 binding energies of H, O and small molecules on Ru, Rh and Ir, derived from measurements, the mean absolute error was 0.33 eV (29% of the mean size) in rev-vdW-DF2, 0.49 (43%) in r²SCAN+rVV10, 0.33 (29%) in optB88-vdW and 0.29 (25%) in RPBE. In rev-vdW-DF2, all of them were too strong. RPBE's error is mostly that of NH₃ and two alkanes, which it binds too weakly or not at all. In rev-vdW-DF2, 7 differences between them of over 0.2 eV (0.61 on average) were 25% off, and 100% had the right sign. So rev-vdW-DF2 missed our pass mark (0.2 eV and 25%, with differences under 50% off and 85% right in sign). Trends between faces are barely tested. No measured case had a halogen, a precursor or a large ligand, or was on Mo or a compound.", "That check is of clean faces. Among spectators only two values were checked, water's binding among O on Ru and CO's barrier to burning among O on Rh (with 0.44 of a layer, against the measured 0.5), and the mean absolute error was 0.18 eV (20% of the mean size) in rev-vdW-DF2, 0.33 (37%) in r²SCAN+rVV10, 0.18 (21%) in optB88-vdW and 0.27 (30%) in RPBE. These are too few for a pass.", "A lower arrangement may exist. A fragment that is no step's reactant has seldom had such a start.", "Of 161 random states and tops on covered faces, a search twice as long from another seed found one lower by over 0.1 eV for 29 (18%), by 1.12 eV at most, and only a higher one for 25. It found one for 1 of the 2 that had none.", "In 14 random cases with no spin in the narrower cells, VASP's r²SCAN+rVV10 gave the saddles' heights over their two ends within 0.008 eV of this program's on average (1.0% of their mean size), and 0.04 eV at worst."], "search": "The learned potential PET-MAD relaxed 56 starts, and then 48 changes to the lowest. The starts brought the free molecule down onto the layer or into a hole in it, or took its poses from the clean face, so a lower form may lie behind a barrier. Some were set aside, as it broke up (1 start). Another learned potential relaxed the lowest again. DFT relaxed 5 of the proposed structures.", "reaction": "H2(g) → H2*", "its_energy_eV": {"covered": {"rev-vdW-DF2": -0.42, "r²SCAN+rVV10": -0.53, "optB88-vdW": -0.38, "RPBE": -0.15, "range": "0.38 eV, 103% of their mean size (0.15 eV without RPBE)", "signs": "agree"}, "clean": {"rev-vdW-DF2": -0.4, "r²SCAN+rVV10": -0.49, "optB88-vdW": -0.35, "RPBE": -0.21}}, "rise_from_the_clean_face_eV": {"rev-vdW-DF2": -0.02, "r²SCAN+rVV10": -0.03, "optB88-vdW": -0.02, "RPBE": 0.05, "range": "0.08 eV, of values near zero (0.01 eV without RPBE)", "signs": "too near zero to tell"}, "entrance": "PET-MAD pressed the molecule through the layer onto the slab and lifted it off in several ways, and DFT relaxed only the highest point of the lowest one or two, with the height of its centre held and springs that keep its bonds from stretching far, which can raise it. A point whose layer then moved by over 0.8 Å is passed over, so the easiest way in may be lower. It lay 4.8 Å from the slab, and at -0.05 eV against the free molecule in rev-vdW-DF2. So no clear barrier over the gas was seen, but the potential may hide one further in. The layer moved by up to 0.8 Å in that relaxation, so a point further in may lie higher.", "in_rev-vdW-DF2": {"bonded": "H to 1 Mo (×2)", "bonded_on_the_clean_face": "H to 1 Mo (×2)", "bonds_to_the_slab_Å": {"H1–Mo(s)": [1.89], "H2–Mo(s)": [1.89]}, "own_bonds_Å": {"H1–H2": 0.9}, "bader_charge_e": -0.22, "bader_charges_e": {"H1": -0.11, "H2": -0.11}, "work_function_eV": {"the_layer_alone": 3.6, "with_it": 3.59}, "wavenumbers_cm-1": "219 308 395 803 1531 2256", "to_the_nearest_spectators_Å": ["H1–H(l) 2.50", "H1–H(l) 2.59", "H1–H(l) 2.86"], "structure_Å": "H1 0.00 0.00 1.74; H2 -0.65 0.62 1.71; Mo(s) -0.25 0.30 -0.11; H(l) -1.08 -2.11 2.54; H(l) 2.56 0.06 2.12; H(l) 1.78 2.07 2.61"}, "notes": ["Some of the clean face's values are from a cell of another width."], "doubts": ["Some of these results are doubtful; see the notes after them."], "notes_on_the_results": {"doubts": ["On PET-MAD 17 of 40 starts of H2* on the clean face broke up, so it may split as it lands. Its state is only the lowest that stayed whole."]}, "run_times": ["a search for a fragment's layers with the learned potential PET-MAD (172 atoms): 2,164 s on 16 vCPUs (Intel Xeon).", "anneals by molecular dynamics, and relaxations with a learned potential, and not DFT (148 atoms): 119 s on one shared H100.", "relaxations with a learned potential, and not DFT, 2 runs (148 to 150 atoms): 3 to 5 s each on one shared H100.", "rev-vdW-DF2 relaxation of a slab in our DFT code, 9 runs (148 to 150 atoms): 185 to 471 s each on 16 vCPUs (AMD EPYC, Intel Xeon).", "rev-vdW-DF2 single point on a slab in our DFT code, with a search for lower electronic states, 6 runs (148 to 150 atoms): 83 to 1,706 s each on 16 vCPUs (AMD EPYC, Intel Xeon).", "a search for a fragment's poses with the learned potential PET-MAD (102 atoms): 205 s on 16 vCPUs (AMD EPYC).", "a search for a fragment's poses among spectators with the learned potential PET-MAD (150 atoms): 743 s on 16 vCPUs (AMD EPYC).", "r²SCAN+rVV10 single point on a slab in our DFT code, with a search for lower electronic states, 4 runs (148 to 150 atoms): 298 to 537 s each on 16 vCPUs (AMD EPYC, Intel Xeon).", "optB88-vdW single point on a slab in our DFT code, with a search for lower electronic states, 4 runs (148 to 150 atoms): 128 to 426 s each on 16 vCPUs (AMD EPYC, Intel Xeon).", "RPBE single point on a slab in our DFT code, with a search for lower electronic states, 4 runs (148 to 150 atoms): 101 to 109 s each on 16 vCPUs (AMD EPYC, Intel Xeon).", "rev-vdW-DF2 force constants of an adsorbate by finite differences in our DFT code (150 atoms): 372 s on 16 vCPUs (AMD EPYC).", "rev-vdW-DF2 relaxation with a molecule's height held in our DFT code, with the learned potential PET-MAD choosing the steps, 2 runs (150 atoms): 410 to 638 s each on 16 vCPUs (AMD EPYC, Intel Xeon)."]}